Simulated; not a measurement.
{"formula": "Sr2Au6InAl", "space_group": "C2/m", "property": "relaxed structure and formation energy", "method": {"name": "r²SCAN", "program": "dft", "known_error": "On alloys and other crystals with few anions or none in our tests, it missed measured formation enthalpies by 0.05 eV per atom and volumes by 1.5% on average. Its competing phases and elements may have used any of our builds. Put on one zero, their energies agreed within 0.13 meV per atom in nine of ten, but about one magnetic run in fifty ended in another state."}, "notes": ["A learned potential took the relaxation's first steps, and DFT finished it. No distortion of lower symmetry was looked for, except any that an order of spins or orbitals brings, so the crystal may be unstable against one.", "The values with spin–orbit coupling rest on a further run, with no atom moved. All the others leave it out.", "The hull is built from a list of measured and predicted phases of these elements, in the same method. Most of those were relaxed by a learned potential and then loosely by DFT, which in a few left the potential's cell as it was.", "In our tests the cohesive energies of 22 transition metals missed by 0.4 eV per atom on average, and a compound carries its elements' errors in proportion.", "The states at the Fermi level are averaged over about 0.1 eV.", "A label such as Au1 counts that element's sites, in the structure's order.", "The formation energy is relative to fcc Sr (ferromagnetic in r²SCAN, unlike the real metal; the moments lower that metal by about 8 meV per Sr atom), fcc Au, tetragonal In and fcc Al.", "Our list of phases has no other structure of this formula, so none was compared."], "structure": {"cell": {"a": 12.732, "b": 5.684, "c": 8.971, "beta": 131.93}, "sites": [["Sr", "4i", 0.2547, 0, 0.7991], ["Au", "4i", 0.2538, 0, 0.3914], ["Au", "8j", 0.0053, 0.2504, 0.2684], ["In", "2a", 0, 0, 0], ["Al", "2d", 0, 0.5, 0.5]], "relaxed_in": "r²SCAN", "before_relaxation": {"source": "a calculated one from the Alexandria database", "space_group": "C2/m", "cell": {"a": 12.808, "b": 5.8, "c": 9.003, "beta": 131.99}, "sites": [["Sr", "4i", 0.255, 0, 0.7938], ["Au", "4i", 0.2542, 0, 0.3941], ["Au", "8j", 0.002, 0.2497, 0.2664], ["In", "2a", 0, 0, 0], ["Al", "2d", 0, 0.5, 0.5]]}}, "values": {"formation_energy_eV_per_atom": -0.555, "energy_above_hull_meV_per_atom": 91, "cohesive_energy_eV_per_atom": 3.57, "band_gap_eV": 0.0, "states_at_fermi_level_per_eV_per_atom": 0.41, "unenhanced_sommerfeld_coefficient_mJ_per_K2_per_mol_of_atoms": 0.98, "density_g_per_cm3": 10.3, "volume_Å3_per_atom": 24.15, "magnetic_order": "none", "formation_energy_with_spin_orbit_eV_per_atom": -0.56, "band_gap_with_spin_orbit_eV": 0.0, "states_at_fermi_level_with_spin_orbit_per_eV_per_atom": 0.4, "dimensions_of_bonding": 3, "is_polar": false, "nearest_neighbours_Å": {"Au–Al": 2.55, "Au–In": 2.76, "Sr–Au": 3.27}, "neighbours": {"Sr": "11 Au at 3.27 to 3.82 Å, 2 In at 3.68 Å and 2 Al at 3.76 Å", "Au1": "1 Al at 2.59 Å, 1 In at 2.76 Å, 4 Au (2 at 2.87 and 2 at 2.93 Å) and 3 Sr (2 at 3.28 and 1 at 3.65 Å) [2 more Au at 3.48 Å]", "Au2": "1 Al at 2.55 Å, 1 In at 2.76 Å, 4 Au at 2.84 to 2.93 Å and 4 Sr at 3.27 to 3.82 Å", "In": "6 Au at 2.76 Å and 4 Sr at 3.68 Å", "Al": "6 Au (4 at 2.55 and 2 at 2.59 Å)"}, "lowest_mixture_of_other_formulas": [{"formula": "Sr2Au6Al3", "space_group": "R-3c", "share_of_atoms": 0.367, "formation_energy_eV_per_atom": -0.702, "structure_is_by_analogy": true}, {"formula": "SrAu5In", "space_group": "I-4m2", "share_of_atoms": 0.249, "formation_energy_eV_per_atom": -0.485, "structure_is_from": "the Materials Project"}, {"formula": "Sr10Au27In17", "space_group": "Pm", "share_of_atoms": 0.204, "formation_energy_eV_per_atom": -0.611, "structure_is_from": "the Materials Project"}, {"formula": "SrAu2", "space_group": "Imma", "share_of_atoms": 0.179, "formation_energy_eV_per_atom": -0.793, "structure_is_from": "the Materials Project"}], "energy_above_that_mixture_meV_per_atom": 91}, "notes_on_the_results": {"notes": ["No lower state came from starting with parallel spins."]}, "run_times": {"relaxation_and_ground_state": ["The learned potential PET-MAD, first guess at the structure, which DFT may not use (10 atoms): 16 s on 4 vCPUs (AMD EPYC).", "r²SCAN single point, 2 runs (10 atoms): 20 s (144 k-points, light settings) and 24 s (45 k-points, spin-polarised) on 4 vCPUs (Intel Xeon).", "r²SCAN single point, 3 runs (10 atoms): from 12 s (144 k-points, spin-polarised, light settings) to 16 s (384 k-points) on 16 vCPUs (Intel Xeon), summing to 42 s.", "r²SCAN relaxation (10 atoms, 180 k-points, 5 steps): 16 s on 16 vCPUs (Intel Xeon).", "r²SCAN single point with band energies (10 atoms, 180 k-points, bands at 276 k-points): 85 s on 16 vCPUs (Intel Xeon).", "r²SCAN single point with density of states (10 atoms, 75 k-points, 600-point k-mesh for the density of states): 15 s on 16 vCPUs (Intel Xeon).", "r²SCAN+SOC single point with density of states (10 atoms, 75 k-points, 600-point k-mesh for the density of states): 61 s on 16 vCPUs (Intel Xeon).", "Together these used 62 vCPU-minutes."]}}